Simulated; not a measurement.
{"title": "Infrared bands before and after a step. Co-reactant's ligand exchange, on α-cristobalite SiO₂(101) with 4.9 single silanols per nm²: first MoCl₅ binds at O–H and loses Cl as HCl; and in this step H₂O replaces the grafted group's Cl with OH, releasing HCl, helped by one H₂O from the gas, which passes the proton on", "sort": "co-reactant's ligand exchange", "process": "Steps of this sort occur in a co-reactant's half-cycle of atomic layer deposition. These molecules and this surface are one of many combinations that were calculated for comparison, and need not be a working process.", "equation": "O–MoCl₄* + H₂O + H₂O → O–MoCl₃(OH)* + HCl + H₂O", "notation": "A star marks what is bound to the surface. The atoms before a grafted atom count the surface's hydrogens that its ligands have taken, and it may be bonded to more. Energies from the gas include the helping molecule's own adsorption.", "surface": "α-cristobalite SiO₂(101) with 4.9 single silanols per nm², carrying the product of O–H* + MoCl₅ → O–MoCl₄* + HCl. Its Mo atom is bonded to one O of the face's own", "molecules": ["MoCl₅, molybdenum pentachloride", "H₂O, water", "HCl, hydrogen chloride"], "series": [{"series": "on α-cristobalite SiO₂(101) with 4.9 single silanols per nm²: first MCl₅ binds at O–H and loses Cl as HCl; and in this step H₂O replaces the grafted group's Cl with OH, releasing HCl, helped by one H₂O from the gas, which passes the proton on", "what_changes": "the central atom M", "here": "Mo"}, {"series": "on α-cristobalite SiO₂(101) with 4.9 single silanols per nm²: first a precursor of Mo binds at O–H and loses Cl as HCl; and in this step H₂O replaces the grafted group's Cl with OH, releasing HCl, helped by one H₂O from the gas, which passes the proton on", "what_changes": "the rest of the precursor", "here": "MoCl₅"}], "method": {"structures": "The slab was cut from the bulk crystal, with two sheets of tetrahedra. Its lowest layers are held at the bulk's places, and their cut bonds are capped with H. Its top was annealed with the learned potential PET-MAD-S 1.6, and r²SCAN+rVV10 then chose among several forms. The cell has r²SCAN+rVV10's own lattice constants. A learned potential (or in a few steps a rule) proposed the step's product, and r²SCAN+rVV10 in our DFT code relaxed it and the surface before the step. Lower forms may exist. The periodic cell is 12.86 by 12.86 Å at 99°, with about 10 Å of vacuum along z. For this record each method relaxed all but the 40 held atoms again, in that same cell, by our quasi-Newton optimiser on VASP's forces, to 0.015 eV/Å unless a doubt says otherwise.", "dft": "Plane-wave PAW DFT in VASP 6.6.1, with a cutoff of 520 eV, the Γ point alone, Gaussian smearing of 0.01 eV, a dipole correction, and no spin unless a note says so. A value is r²SCAN+rVV10's unless it names another method.", "vibrations": "Each method's force constants are from central differences of its forces, at ±0.03 Å, or ±0.015 Å for an H on C, N, O, F or another H. Only the atoms whose positions are listed move: the added and the reacting groups, some other groups whose bond to H the step stretches, shortens or turns, and some of the atoms that hold them. The others are held in place, and atoms that a translation of the slab relates share their constants.", "bands": "A band gathers nearby modes with one assignment, and gives their summed intensity and their mean wavenumber, weighted by the intensities of r²SCAN+rVV10's modes. Another method's modes, and those with every moving H replaced by D, are matched by overlap, and left out where that is poor. Modes under 300 cm⁻¹ aren't given, nor the slab's own, nor most that are dark because like groups move out of phase. A band's coupling is the kinetic energy that the held neighbours would have as free masses, as a share of its own. It's stated from 4%, where the band is less sure, and the band is left out from 8%, or from 30% for a ligand's own motion. Some that are given still lie among the slab's own phonons, and would mix with them.", "assignments": "Our code makes the assignments, by each bond's share of the potential energy and the bends' kinetic energies. Shares are rough for bends, and for bonds in a ring or a bridge, so a name with a share under half is unsure too. “On” lists a group's bonded neighbours, and a dash says nothing of a bond's order. Symmetric and antisymmetric compare a bridge's bonds to like atoms, and otherwise the like bonds of the atom that is named first. A skeletal bend changes the directions of the named atom's bonds to heavy atoms. Its share is scaled down above 1100 cm⁻¹, where such motion is mostly recoil. A force constant is the Cartesian one between the bond's two atoms, along the bond, and not a valence one.", "intensities": "An intensity is the usual double-harmonic one, per mole of cells, for only the named directions of the field. The normal one is from the slope of the whole cell's dipole, so it includes the slab's screening, and is that for a field in the vacuum. That slope is found from the forces in fields of ±0.1 V/Å in PBEsol, and otherwise from the displacements. No in-plane one is given for a structure with spin, a gap under 0.5 eV or Born charges that failed our checks, where a band that looks weak may be strong for a field along the surface.", "anharmonicity": "“With anharmonicity” is an estimate for stretches of H, which takes each bond as a Morse oscillator whose exponent is from DFT's forces at ±0.06 Å, with one exponent for all of a carbon's H. It's rough for hydrogen-bonded groups."}, "known_errors": ["Against 27 measured bands of groups on oxides and nitrides, mostly as powders or films, r²SCAN+rVV10's wavenumbers (with anharmonicity for stretches of H, and otherwise harmonic) are a median 1.5% off, or 27 cm⁻¹, with 11 too high. 25 are within 6%, and the worst is 9% off. Of 24 differences of 20 cm⁻¹ or more between like bands, 19 have the right sign, and their median error is 60%. 2 more measured bands couldn't be matched with a calculated one. 1 hadn't finished, and couldn't turn the verdict. That missed our marks, which were a median of 2.5%, nine in ten within 6%, four signs in five, and differences to 50%.", "Intensities weren't checked on surfaces. In 21 measured bands of 8 small gases, r²SCAN+rVV10's are a median 18% off, and lie between 0.7 and 1.6 times the measured ones, which are themselves unsure by 10 to 20%.", "On 10 structures, letting one more shell of atoms move moved the bands above 1200 cm⁻¹ by a median of under 0.1% (at most 0.9%), and moved or split the lower ones by a median 0.7% (at most 7.4%). The former's intensities of over 10 km/mol changed by a median of under 1% (at most 87%).", "On 10 structures, a cutoff of 800 eV with finer grids (or on a metal a finer k-mesh and semicore shells) moved the bands above 1200 cm⁻¹ by a median 0.4% (at most 0.9%), and moved or split the lower ones by a median 0.2% (at most 2.1%). The former's intensities of over 10 km/mol changed by a median 3% (at most 25%).", "Wavenumbers are unscaled, and are for this one structure at rest, with its periodic images moving in phase. Overtones, Fermi resonances, line widths, temperature, other conformers and sites, and coupling to groups that are held are all left out."], "before_the_step": {"moving_atoms": "MoSiOCl₄", "modes_given": "4 of 21", "bands": [{"assignment": "Mo–O stretch of O on Mo and Si", "at": "O98", "share_percent": 54, "mixed_with": "Si–O stretch of O on Mo and Si (45%)", "modes": 1, "harmonic_per_cm": {"r²SCAN+rVV10": 954, "rev-vdW-DF2": 921, "PBEsol": 949}, "normal_intensity_km_per_mol": {"r²SCAN+rVV10": 370, "rev-vdW-DF2": 350, "PBEsol": 380}, "bond_Å": {"r²SCAN+rVV10": 1.791, "rev-vdW-DF2": 1.803, "PBEsol": 1.792}, "force_constant_eV_per_Å2": 28.7}, {"assignment": "antisymmetric Mo–Cl stretch of Cl on Mo", "at": "Cl115 Cl116", "modes": 1, "harmonic_per_cm": {"r²SCAN+rVV10": 434, "rev-vdW-DF2": 423, "PBEsol": 435}, "normal_intensity_km_per_mol": {"r²SCAN+rVV10": 0.3, "rev-vdW-DF2": 0.3, "PBEsol": 0.2}, "bond_Å": {"r²SCAN+rVV10": 2.246, "rev-vdW-DF2": 2.254, "PBEsol": 2.236}, "force_constant_eV_per_Å2": 14.7}, {"assignment": "symmetric Mo–Cl stretch of Cl on Mo", "at": "Cl114 Cl115 Cl116", "modes": 1, "harmonic_per_cm": {"r²SCAN+rVV10": 402, "rev-vdW-DF2": 392, "PBEsol": 404}, "bond_Å": {"r²SCAN+rVV10": 2.255, "rev-vdW-DF2": 2.262, "PBEsol": 2.244}, "force_constant_eV_per_Å2": 13.9}, {"assignment": "antisymmetric Mo–Cl stretch of Cl on Mo", "at": "Cl114", "coupling_percent": 10, "modes": 1, "harmonic_per_cm": {"r²SCAN+rVV10": 376, "rev-vdW-DF2": 372, "PBEsol": 384}, "normal_intensity_km_per_mol": {"r²SCAN+rVV10": 6.4, "rev-vdW-DF2": 5.8, "PBEsol": 3.8}, "bond_Å": {"r²SCAN+rVV10": 2.293, "rev-vdW-DF2": 2.298, "PBEsol": 2.277}, "force_constant_eV_per_Å2": 11.0}], "strongest_left_out_for_their_coupling": ["Si–O stretch of O on Mo and Si", "skeletal bend at Mo on four Cl and O"], "agreement": "rev-vdW-DF2's wavenumbers lie a mean 2.4% below r²SCAN+rVV10's, and it agrees on the order of 3 of 3 pairs of bands 20 to 200 cm⁻¹ apart. PBEsol's wavenumbers lie a mean 0.6% above r²SCAN+rVV10's, and it agrees on the order of 3 of 3 pairs of bands 20 to 200 cm⁻¹ apart.", "positions_Å": "Si74 1.21 10.54 11.00; O98 1.30 11.22 12.53; Mo112 1.12 11.02 14.30; Cl113 2.69 12.77 14.75; Cl114 -0.40 9.32 14.10; Cl115 2.50 9.65 15.42; Cl116 -0.42 12.27 15.36"}, "after_the_step": {"moving_atoms": "MoSiHO₂Cl₃", "modes_given": "7 of 24", "bands": [{"assignment": "O–H stretch of OH on Mo", "at": "O117", "modes": 1, "harmonic_per_cm": {"r²SCAN+rVV10": 3677, "rev-vdW-DF2": 3545, "PBEsol": 3544}, "with_anharmonicity_per_cm": 3483, "harmonic_with_D_per_cm": 2675, "bond_Å": {"r²SCAN+rVV10": 0.97, "rev-vdW-DF2": 0.981, "PBEsol": 0.983}, "force_constant_eV_per_Å2": 46.1}, {"assignment": "Mo–O stretch of O on Mo and Si", "at": "O98", "share_percent": 51, "mixed_with": "Si–O stretch of O on Mo and Si (48%)", "modes": 1, "harmonic_per_cm": {"r²SCAN+rVV10": 965, "rev-vdW-DF2": 935, "PBEsol": 971}, "harmonic_with_D_per_cm": 965, "bond_Å": {"r²SCAN+rVV10": 1.8, "rev-vdW-DF2": 1.811, "PBEsol": 1.797}, "force_constant_eV_per_Å2": 28.4}, {"assignment": "bend of OH on Mo", "at": "O117", "modes": 1, "harmonic_per_cm": {"r²SCAN+rVV10": 857, "rev-vdW-DF2": 818, "PBEsol": 819}, "harmonic_with_D_per_cm": 629}, {"assignment": "Mo–O stretch of OH on Mo", "at": "O117", "modes": 1, "harmonic_per_cm": {"r²SCAN+rVV10": 705, "rev-vdW-DF2": 681, "PBEsol": 693}, "harmonic_with_D_per_cm": 706, "bond_Å": {"r²SCAN+rVV10": 1.868, "rev-vdW-DF2": 1.879, "PBEsol": 1.87}, "force_constant_eV_per_Å2": 22.3}, {"assignment": "torsion of OH on Mo", "at": "O117", "modes": 1, "harmonic_per_cm": {"r²SCAN+rVV10": 541, "rev-vdW-DF2": 519, "PBEsol": 549}, "harmonic_with_D_per_cm": 400}, {"assignment": "Mo–Cl stretch of Cl on Mo", "at": "Cl115", "coupling_percent": 4, "modes": 1, "harmonic_per_cm": {"r²SCAN+rVV10": 415, "rev-vdW-DF2": 403, "PBEsol": 414}, "harmonic_with_D_per_cm": 416, "bond_Å": {"r²SCAN+rVV10": 2.261, "rev-vdW-DF2": 2.267, "PBEsol": 2.252}, "force_constant_eV_per_Å2": 14.1}, {"assignment": "antisymmetric Mo–Cl stretch of Cl on Mo", "at": "Cl114", "coupling_percent": 12, "modes": 1, "harmonic_per_cm": {"r²SCAN+rVV10": 369, "rev-vdW-DF2": 363, "PBEsol": 376}, "harmonic_with_D_per_cm": 367, "normal_intensity_km_per_mol": {"r²SCAN+rVV10": 1.3, "rev-vdW-DF2": 0.6, "PBEsol": 0.5}, "bond_Å": {"r²SCAN+rVV10": 2.31, "rev-vdW-DF2": 2.313, "PBEsol": 2.291}, "force_constant_eV_per_Å2": 9.9}], "strongest_left_out_for_their_coupling": ["Si–O stretch of O on Mo and Si", "skeletal bend at Mo on three Cl and two O"], "agreement": "rev-vdW-DF2's wavenumbers lie a mean 3.3% below r²SCAN+rVV10's, and it agrees on the order of 6 of 6 pairs of bands 20 to 200 cm⁻¹ apart. PBEsol's wavenumbers lie a mean 0.9% below r²SCAN+rVV10's, and it agrees on the order of 6 of 6 pairs of bands 20 to 200 cm⁻¹ apart.", "positions_Å": "Si74 1.21 10.54 11.00; O98 1.30 11.22 12.52; Mo112 1.19 11.02 14.31; Cl113 2.69 12.80 14.78; Cl114 -0.39 9.35 14.21; Cl115 2.63 9.61 15.33; O117 -0.05 12.02 15.28; H119 -0.91 11.57 15.38"}, "difference_spectrum": {"about": "r²SCAN+rVV10's harmonic spectrum of the moving groups alone, after the step less before, for a field along the normal, with Gaussian lines 20 cm⁻¹ wide at half height. These are its largest peaks above 1030 cm⁻¹ that come from the bands given, each as the km/mol of one line of the same height. A band that only shifts makes a loss beside a gain, though one of the two can be too low or too weak to be listed. Gases aren't included. Nor are any groups that were held, whose intensities can change by as much or more, as an adsorbate screens or turns them.", "peaks": [{"per_cm": 3677, "mostly": "O–H stretch of OH on Mo"}], "held_groups": "By PBEsol's forces in fields of ±0.1 V/Å, and with each bond as a local mode, the held bonds' stretches' summed normal intensity goes from 323 to 328 km/mol for 7 O–H."}, "notes": ["The runs before the step had spin. They started from the moments of our DFT code's search for the lowest electronic state, and r²SCAN+rVV10's held the total moment at 1 μB. No other state was tried in VASP.", "The runs after the step had spin. They started from the moments of our DFT code's search for the lowest electronic state, and r²SCAN+rVV10's held the total moment at 1 μB. No other state was tried in VASP.", "Each run's warm-up is at the atoms' fixed density, where VASP warns that the stress and forces aren't correct. Those forces aren't used."], "run_times": ["r²SCAN+rVV10 relaxation in VASP, after a rough warm-up in PBEsol, 2 runs (116 to 117 atoms): 1,636 to 6,660 s each on 32 vCPUs (AMD EPYC, Intel Xeon).", "r²SCAN+rVV10 force constants and dipole derivatives by finite differences in VASP, after a rough warm-up in PBEsol, 6 runs (116 to 117 atoms): 3,364 to 14,329 s each on 32 vCPUs (AMD EPYC, Intel Xeon).", "rev-vdW-DF2 relaxation in VASP, after a rough warm-up in PBEsol, 2 runs (116 to 117 atoms): 3,365 to 3,972 s each on 16 vCPUs (AMD EPYC).", "rev-vdW-DF2 force constants and dipole derivatives by finite differences in VASP, after a rough warm-up in PBEsol, 4 runs (116 to 117 atoms): 2,133 to 17,136 s each on 16 vCPUs (AMD EPYC).", "PBEsol relaxation in VASP, after a rough warm-up in PBEsol, 2 runs (116 to 117 atoms): 2,756 to 5,517 s each on 16 vCPUs (AMD EPYC).", "PBEsol force constants and dipole derivatives by finite differences in VASP, after a rough warm-up in PBEsol, 4 runs (116 to 117 atoms): 1,588 to 12,386 s each on 16 vCPUs (AMD EPYC).", "PBEsol forces in two fields along the normal in VASP, after a rough warm-up in PBEsol, 2 runs (116 to 117 atoms): 891 to 1,303 s each on 16 vCPUs (AMD EPYC, Intel Xeon)."]}